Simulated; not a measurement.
{"material": "amorphous B₇₀H₃₀ at 2.133 g/cm³", "nominal_atomic_percent": {"B": 70.0, "H": 30.0}, "how_its_cells_were_made": "Learned potentials (NEPs) cooled 6 melts of about 127 atoms (starting temperature 1900 to 2300 K) at 4.2 to 5.1 K/ps, at the stated density. Of several coolings of each, the amorphous one of lowest energy was annealed by the learned potential PET-MAD. The amorphous ones were 6 from NEP89. VASP, in r²SCAN+rVV10 without spin, then relaxed each glass's atoms at 0 K. Springs hindered gas molecules from forming while it was hot. The density is an input. So fast a quench leaves far more dangling bonds than a real film has, and the composition may really crystallise or unmix.", "caution": "Some of these results are doubtful; see the notes after them.", "remarks": ["Some of these results are doubtful; see the notes after them."], "cell": "Number 1 of 3. One cell's values scatter about the glass's.", "atoms_in_the_cell": {"B": 88, "H": 38}, "structure": {"method": "A learned potential's quench, last relaxed in r²SCAN+rVV10 by our DFT code.", "cubic_cell_side_angstrom": 9.167, "positions_angstrom": {"B": [[6.28, 1.29, 1.16], [1.44, 1.52, 2.04], [8.52, 6.23, 0.02], [6.99, 7.22, 5.54], [8.97, 6.77, 2.82], [9.06, 6.88, 7.57], [3.37, 7.6, 1.57], [6.87, 8.88, 7.69], [8.32, 0.68, 3.64], [7.25, 2.18, 7.85], [1.93, 8.99, 8.72], [1.06, 1.19, 6.41], [0.63, 2.81, 9.14], [0.32, 5.78, 4.16], [5.96, 7.47, 8.25], [7.18, 2.41, 0.31], [8.29, 5.01, 4.97], [3.17, 8.47, 3.11], [2.4, 4.54, 2.62], [1.57, 2.95, 6.44], [0.31, 7.99, 1.68], [1.88, 3.97, 9.11], [5.83, 5.68, 8.41], [2.48, 3.37, 3.9], [8.7, 3.36, 5.05], [1.77, 8.53, 4.06], [0.5, 7.39, 4.57], [1.64, 8.94, 2.27], [7.41, 0.94, 5.08], [0.24, 8.47, 3.26], [7.54, 3.88, 3.91], [7.22, 0.28, 2.26], [3.42, 3.06, 8.55], [0.67, 6.4, 1.08], [6.8, 6.56, 0.35], [3.99, 1.62, 7.61], [3.09, 7.37, 4.44], [6.95, 2.67, 5.03], [1.36, 1.19, 0.21], [0.61, 5.08, 2.51], [1.87, 8.99, 7.04], [6.6, 3.29, 6.68], [0.25, 9.13, 4.87], [1.76, 7.94, 0.81], [8.67, 2.78, 1.14], [6.89, 4.86, 7.4], [3.3, 2.87, 6.78], [3.34, 0.08, 7.77], [8.51, 3.92, 2.4], [5.95, 2.95, 1.63], [1.16, 3.26, 4.87], [6.0, 6.3, 6.72], [8.12, 4.22, 6.46], [7.92, 5.99, 6.36], [7.3, 5.04, 9.07], [5.73, 1.47, 2.75], [1.8, 6.26, 4.96], [7.37, 3.89, 1.04], [3.46, 5.73, 1.84], [3.21, 5.71, 3.91], [2.65, 2.71, 2.36], [2.52, 6.51, 0.51], [7.69, 7.84, 8.81], [2.78, 1.2, 6.39], [8.58, 5.15, 7.84], [8.5, 8.57, 7.47], [6.73, 4.28, 2.51], [5.81, 1.54, 4.45], [1.49, 2.03, 3.59], [1.74, 0.88, 4.83], [1.66, 4.83, 4.04], [6.58, 0.22, 3.77], [8.15, 8.68, 0.99], [5.91, 8.09, 6.55], [0.56, 0.46, 7.88], [2.22, 2.48, 0.65], [8.02, 1.23, 1.19], [8.98, 2.02, 2.68], [1.87, 5.11, 1.15], [7.95, 2.37, 6.31], [0.14, 2.17, 7.47], [8.62, 7.63, 6.01], [4.0, 6.98, 3.03], [2.4, 4.12, 7.47], [7.4, 8.81, 6.13], [0.7, 3.86, 7.78], [5.94, 3.11, 3.62], [3.16, 1.15, 9.11]], "H": [[2.93, 6.46, 8.57], [6.22, 5.33, 2.6], [4.41, 3.54, 8.95], [6.72, 6.92, 4.44], [2.83, 5.14, 7.1], [3.12, 0.97, 5.17], [5.17, 6.98, 3.11], [3.82, 0.23, 3.34], [5.04, 7.85, 8.85], [4.06, 3.37, 6.02], [3.68, 7.64, 5.42], [7.11, 8.28, 1.81], [5.0, 3.72, 3.94], [8.51, 0.58, 0.27], [6.34, 6.76, 1.42], [3.82, 0.86, 0.86], [6.63, 0.91, 7.98], [3.5, 3.18, 4.44], [4.43, 5.19, 1.45], [1.06, 6.84, 7.64], [5.43, 3.34, 6.55], [5.67, 0.52, 0.5], [4.24, 8.12, 0.98], [4.9, 3.31, 1.32], [4.84, 1.38, 5.09], [5.13, 1.52, 7.4], [4.65, 1.08, 2.53], [6.01, 8.37, 3.83], [7.79, 6.64, 2.76], [1.85, 6.1, 6.11], [7.16, 5.07, 4.4], [1.88, 8.03, 6.4], [5.1, 5.83, 6.09], [4.04, 5.15, 4.54], [3.76, 2.37, 2.31], [4.74, 5.3, 8.61], [4.01, 8.32, 7.74], [4.95, 8.54, 6.07]]}}, "density": {"method": "It's an input.", "g_per_cm3": 2.13}, "pressure": {"method": "The static pressure at that density, in r²SCAN+rVV10 by our DFT code.", "known_error": "It was within 1.5 GPa of VASP's in 19 films. It depends on the quench, and isn't a prediction of a deposited film's stress.", "caution": "Some of these results are doubtful; see the notes after them.", "gpa": 19.1, "notes_on_the_results": {"caution": ["At this density the quenched network is strongly compressed, so the values below aren't those of a film that is free of stress."]}}, "thermal_conductivity": {"method": "Calculated by the harmonic theory of Allen and Feldman, in r²SCAN+rVV10 without spin, by our plane-wave PAW DFT code. That relaxed the cell's atoms again at its volume, to 0.003 eV/Å, and found its force constants by perturbation theory, at 500 eV and the k-point (¼, ¼, ¼). They were interpolated to 4×4×4 wavevectors, with the long-ranged forces of the Born charges. A mode's diffusivity sums its couplings to the others by the heat flux, and we gave that sum's delta function a Gaussian's standard deviation of 2.2 meV, which is four spacings of the lower half of the modes. The modes have Bose–Einstein statistics, and the structure is frozen at every temperature. Anharmonicity, the long free paths of sound waves, any electrons' heat and a film's interfaces are left out.", "known_error": "It failed its check, and can read far too low. For 17 films of silicon nitride, silicon and carbon at room temperature, it gave a median 0.7 of the measured value, and 0.4 to 1.0 for eight in ten. It told them apart no better than one constant does. Hydrogenated silicon came out at a third of the measured value, and a bulk diamond-like carbon at under a tenth. Three carbon films read 0.8 to 1.5 at room temperature, and 0.4 to 0.9 at 100 K.", "cautions": ["Some of these results are doubtful; see the notes after them."], "at_300_k_w_per_m_k": 1.11, "along_x_y_and_z_at_300_k_w_per_m_k": [0.679, 1.31, 1.34], "by_temperature_w_per_m_k": {"100 K": 0.368, "150 K": 0.588, "200 K": 0.788, "250 K": 0.962, "300 K": 1.11, "400 K": 1.32, "500 K": 1.46, "600 K": 1.54}, "notes_on_the_results": {"cautions": ["In this cell, halving or doubling the Gaussian changes the value at 300 K by 13%.", "In this cell, halving or doubling the Gaussian changes the value at 100 K by 36%."]}}, "dielectric_response": {"method": "Perturbation theory in r²SCAN+rVV10 by our DFT code, on a shifted 2×2×2 mesh, with the ions' part from the harmonic modes at Γ. One soft mode can dominate that part in a cell.", "known_error": "These weren't checked against measurements, and defect levels in a quenched cell's gap can inflate them. In 16 cells the electronic constant was a median 7% above that of a method in VASP, and the static one 11%.", "electronic_dielectric_constant": 8.56, "static_dielectric_constant": 9.87, "mean_born_charges_e": {"B": 0.08, "H": -0.18}}, "notes_on_the_results": {"caution": ["Some or all of this glass's cells have partly unmixed, into domains about as wide as a cell. So the values can depend on the cell's size, and needn't be a uniform glass's."], "remarks": ["At this density 3 of the 6 melts ended with a large hole, or with no network that runs through the cell in all three directions, and are left out."]}, "run_times": ["r²SCAN+rVV10 relaxation, perturbation theory with a field and Allen–Feldman sums in our DFT code (126 atoms): 420 s on 16 vCPUs (AMD EPYC)."]}